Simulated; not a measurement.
{"property": "formation energy and charge levels of a defect in a 2D semiconductor or insulator", "host": "monolayer phosphorene (black phosphorus)", "formula": "P", "defect": "N on a site of P beside a vacancy on a site of P in the same plane of atoms", "symbol": "N_P–v_P", "series": ["Atoms on a site of P, beside a vacancy on a site of P in the same plane of atoms, in monolayer phosphorene, with what is put in changing", "Monolayers with N on the site of an atom beside a vacancy on the site of an atom in the same plane of atoms, with the host changing"], "method": "Plane-wave PAW DFT in our DFT code, on a free-standing monolayer that repeats only in its plane, with no symmetry and no vibrations. r²SCAN+rVV10 made 75 rough relaxations in a cell of 48 sites at one k-point, from different sites, remade bonds, random moves and net spins, and from the lowest neutral shapes among 120 relaxations in a learned potential. The search had no starts from the learned potential PET-MAD. In 3,051 other cases its starts gave a neutral form over 0.1 eV (4% of a typical gap) below the other first starts' in 1.0%, and such a form of another defect in 2.4%. That test covered only neutral states. r²SCAN+rVV10 relaxed the lowest few at each charge in the main cell of 144 sites at Γ, and HSE06, which has no dispersion here, relaxed the lowest few of those, and each charge's shape at the next. r²SCAN+rVV10 also tried HSE06's lowest. rev-vdW-DF2 relaxed only r²SCAN+rVV10's lowest, or failing that HSE06's. Each of these three functionals has its own lattice, which is held. Forces were brought under 0.025 eV/Å. The charges from −2 to +2 were tried. The screened hybrid is a single point on HSE06's structure. It is r²SCAN with a share of exact exchange that follows the sheet's calculated screening, from 7% at short range to 100% at long range. Spin–orbit coupling is only in the values that name it, which are single points with any moment along the normal. Each listed charge's lowest state in the main cell was tested by our DFT code's search for lower electronic states. A charged cell is corrected to a lone defect by our own form of the dielectric-slab correction (after Komsa and others, Phys. Rev. X 4, 031044), with r²SCAN+rVV10's static polarisabilities and the far atoms' potentials.", "lab_check_and_known_error": "This kind missed its lab check for levels, sites and ionisation energies, and passed it for the type of doping. The levels were measured by tunnelling in Mo and W dichalcogenides on substrates, while these sheets are free, and are themselves uncertain by 0.1 to 0.35 eV. With spin–orbit shifts added, HSE06's one-electron levels missed 21 measured depths by 0.30 eV on average (14% of the gap, against a mark of 10%), mostly by being shallower, and ordered 87% of clearly different pairs rightly. Its charge transition levels missed 12 by 0.29 eV (15%), the screened hybrid's by 0.27 (14%), and both ordered only 55% rightly. HSE06 had the measured type of doping in 24 of 26 cases, and the site, shape or spin in 10 of 14, some of them measured on thicker crystals, and two hosts' ionisation energies missed by 3% on average. Before doubtful measurements were set aside those were 25 of 29, 10 of 15 and, for three hosts, 6%. No formation energy was checked against a measurement. In r²SCAN+rVV10, and mostly in Mo and W dichalcogenides, a cell about twice as large moved formation energies and levels by 0.02 eV on average (under 1% of the mean energy or gap), though a shallow carrier's can move by 0.2. In that functional VASP repeated 49 formation energies to 0.02 eV on average (0.7% of their mean size), and 99 levels to under 0.01 eV (0.3% of the gap). In 59 cases from across this kind, a search with three times the starts found an HSE06 state that was over 0.1 eV lower (4% of a typical gap) at 10 of 195 charges, by up to 0.85 eV, though at none in a Mo or W dichalcogenide.", "definitions": "A defect counts as named while its guests stay near their sites and no other atom leaves its own by most of a bond. Other defects of the same atoms, such as swaps, weren't searched in full. Charge transition levels are thermodynamic, between the lowest shapes and spins found at each charge, and include the weakly screened energy of charging a sheet in vacuum. Of the band gaps, only the screened hybrid's and G₀W₀'s have that energy too, so a level just beyond another method's edge (a negative depth) can be inside a free sheet's gap. The screened hybrid's depths can be a few tenths of an eV too large, as its gap is mostly wider than G₀W₀'s and lacks spin–orbit coupling. A substrate or a dielectric would narrow the gap, and make donors and acceptors shallower. A carrier spreads over the cell if its mean weight on the outer half of the atoms is over 60% of that on all. A charge that is only such a carrier isn't counted, and a method that doesn't hold a charge has no value for its levels. A defect that is positive at mid-gap acts as a donor, and one that is negative as an acceptor, while a neutral one may still be a deep trap. There two charges are given where a level lies within 0.1 eV, and a neutral defect's spread carrier counts as given up. The screening length is 2π times the in-plane polarisability. One-electron levels are Kohn–Sham eigenvalues above that method's valence band, aligned by the far atoms with no charge correction. They're among the ten bands on either side of the last filled one, less those that spread over the cell. Without spin or spin–orbit coupling each holds two electrons. HSE06's solid reservoirs have r²SCAN+rVV10's cells, which are scaled to its own minimum unless they hold layers, chains or molecules. In a limit that is rich in one of the host's elements, the monolayer sets the other's, and no further compound is considered. A method in which the monolayer is unstable against its elements has no such limits. Heights count from the bent sheet, and nearest atoms are in Å from the defect's middle, with z along the normal. Moments are Hirshfeld's. A small v is a vacancy.", "notes": ["At the charge +2, r²SCAN+rVV10 didn't hold a further hole at the defect.", "At the charge -2, r²SCAN+rVV10 didn't hold a further electron at the defect.", "In the screened hybrid the charge +1 is stable over less than 0.15 eV, which is within the method's error."], "host_values": {"lattice_constants_Å": {"HSE06": [3.284, 4.583], "r²SCAN+rVV10": [3.288, 4.587], "rev-vdW-DF2": [3.309, 4.541]}, "bonds_in_HSE06_Å": {"P–P": [2.2, 2.23]}, "band_gap_eV": {"HSE06": 1.6, "screened hybrid": 2.15, "r²SCAN+rVV10": 1.03, "rev-vdW-DF2": 0.78, "r²SCAN+rVV10 with spin–orbit coupling": 1.03, "G₀W₀ from r²SCAN, on HSE06's structure": 2.18}, "valence_band_from_the_vacuum_eV": {"HSE06": -5.46, "screened hybrid": -5.76, "r²SCAN+rVV10": -5.2, "rev-vdW-DF2": -5.16, "r²SCAN+rVV10 with spin–orbit coupling": -5.2}, "static_screening_length_in_r²SCAN+rVV10_Å": 32.4}, "formation_energy_when_neutral_eV": {"caution": "Some of these results are doubtful; see the notes after them.", "from N₂ gas and black P": {"HSE06": 2.17, "r²SCAN+rVV10": 1.75, "rev-vdW-DF2": 1.61}, "with P from the monolayer itself": {"HSE06": 2.19, "r²SCAN+rVV10": 1.93, "rev-vdW-DF2": 1.81}, "notes_on_the_results": {"caution": ["The defect overlaps its images, so this value depends on the cell's size. In r²SCAN+rVV10 it moves by +0.14 eV from Γ to the zone's boundary."]}}, "energy_to_part_it_into_its_two_neutral_defects_eV": {"HSE06": 0.49, "r²SCAN+rVV10": 0.64, "rev-vdW-DF2": 0.55}, "charge_with_the_Fermi_level_at_mid_gap": {"HSE06": "0 or -1", "screened hybrid": "0 or -1", "r²SCAN+rVV10": "0 or -1", "rev-vdW-DF2": "0"}, "charges_stable_within_the_gap": {"HSE06": [0, -1], "screened hybrid": [1, 0, -1]}, "charge_transition_levels": [{"transition": "(+1/0)", "caution": "Some of these results are doubtful; see the notes after them.", "from_the_vacuum_eV": {"HSE06": -5.79, "screened hybrid": -5.73}, "above_the_valence_band_eV": {"HSE06": -0.33, "screened hybrid": 0.03}, "below_the_conduction_band_eV": {"HSE06": 1.93, "screened hybrid": 2.12}, "notes_on_the_results": {"caution": ["The defect overlaps its images, so this value depends on the cell's size. At the charge +1 the carrier is lower when spread over the cell in HSE06, where a higher state that holds it is counted."]}}, {"transition": "(0/-1)", "from_the_vacuum_eV": {"HSE06": -4.68, "screened hybrid": -4.68, "r²SCAN+rVV10": -4.61, "rev-vdW-DF2": -4.63, "r²SCAN+rVV10 with spin–orbit coupling": -4.61}, "above_the_valence_band_eV": {"HSE06": 0.78, "screened hybrid": 1.08, "r²SCAN+rVV10": 0.59, "rev-vdW-DF2": 0.52, "r²SCAN+rVV10 with spin–orbit coupling": 0.59}, "below_the_conduction_band_eV": {"HSE06": 0.82, "screened hybrid": 1.07, "r²SCAN+rVV10": 0.44, "rev-vdW-DF2": 0.26, "r²SCAN+rVV10 with spin–orbit coupling": 0.45}}], "agreement_of_the_methods": "HSE06, r²SCAN+rVV10 and rev-vdW-DF2 agree on the sign of the formation energy from the elements, and span 0.56 eV, or 26% of the largest. HSE06, screened hybrid, r²SCAN+rVV10 and rev-vdW-DF2 agree on its charge at mid-gap, though a level lies close to there. From the vacuum, the 2 functionals' (+1/0) levels span 0.06 eV, or 4% of HSE06's gap. From the vacuum, the 4 functionals' (0/-1) levels span 0.07 eV, or 4% of HSE06's gap.", "states": [{"charge": 1, "method": "HSE06", "net_spin_μB": 0, "structure": "One P lies 0.41 Å inwards and 0.81 Å sideways from a site of P, with 3 P at 2.24, 2.27 and 2.34 Å. One N lies 0.67 Å inwards and 0.25 Å sideways from a site of P, with 2 P at 1.61 and 1.63 Å. Around a taken site of P, P–P has closed from 3.50 to 2.97 Å. A site of P is empty. The sheet bends by 0.3 Å across the cell.", "one_electron_levels_in_the_gap_eV": {"HSE06": ["0.17: empty, 92% on P, 8% on N"]}, "charge_correction_eV": 0.51, "nearest_atoms": ["P 1.44 -0.01 0.47", "N -1.66 -0.76 0.24", "P -2.80 0.18 0.89", "P -1.58 -1.60 -1.15", "P 3.44 0.98 0.67", "P 0.53 1.48 -1.08", "P 1.73 -1.40 -1.31", "P -2.94 1.53 -0.96", "P -4.74 -0.93 0.80", "P -1.21 2.84 -0.84", "P 5.01 -0.59 0.81", "P 0.15 -2.93 -1.22", "P -3.16 -3.11 -1.36", "P 3.41 -3.71 0.92", "P 3.63 1.81 -1.37", "P -1.29 3.81 1.18", "P 0.14 -3.73 0.88"]}, {"charge": 0, "method": "HSE06", "net_spin_μB": 1, "structure": "One P lies 0.42 Å inwards and 0.82 Å sideways from a site of P, with 3 P at 2.24, 2.27 and 2.34 Å. One N lies 0.70 Å inwards and 0.23 Å sideways from a site of P, with 2 P at 1.62 and 1.64 Å. Around a taken site of P, P–P has closed from 3.50 to 2.99 Å. A site of P is empty. The sheet bends by 0.3 Å across the cell.", "largest_moments_μB": ["N 0.24", "P 0.23", "P 0.11", "P 0.06"], "Bader_charges_e": ["P +0.06", "N -1.93"], "one_electron_levels_in_the_gap_eV": {"HSE06": ["0.60: down, empty, 81% on P, 19% on N"], "r²SCAN+rVV10 with spin–orbit coupling": ["0.21: empty"]}, "nearest_atoms": ["P 1.43 -0.02 0.40", "N -1.65 -0.73 0.17", "P -1.60 -1.64 -1.16", "P -2.81 0.24 0.81", "P 3.43 0.97 0.59", "P 1.73 -1.44 -1.34", "P 0.52 1.46 -1.17", "P -2.95 1.49 -1.08", "P -4.74 -0.93 0.76", "P 5.01 -0.60 0.75", "P 0.15 -2.97 -1.22", "P -1.22 2.82 -0.96", "P -3.18 -3.17 -1.32", "P 3.41 -3.71 0.92", "P -1.30 3.76 1.07", "P 0.14 -3.73 0.89", "P 3.63 1.79 -1.46"]}, {"charge": -1, "method": "HSE06", "net_spin_μB": 0, "structure": "One P lies 0.42 Å inwards and 0.82 Å sideways from a site of P, with 3 P at 2.25, 2.27 and 2.35 Å. One N lies 0.65 Å inwards and 0.20 Å sideways from a site of P, with 2 P at 1.63 and 1.65 Å. Around a taken site of P, P–P has closed from 3.50 to 2.95 Å. A site of P is empty. The sheet bends by 0.3 Å across the cell.", "Bader_charges_e": ["P +0.08", "N -2.03"], "one_electron_levels_in_the_gap_eV": {"HSE06": ["0.32: filled, 89% on P, 11% on N"], "r²SCAN+rVV10 with spin–orbit coupling": ["0.28 (×2): filled"]}, "charge_correction_eV": 0.62, "nearest_atoms": ["P 1.40 -0.01 0.39", "N -1.62 -0.77 0.21", "P -2.72 0.28 0.78", "P -1.59 -1.52 -1.26", "P 3.41 0.98 0.57", "P 1.70 -1.44 -1.35", "P 0.49 1.48 -1.18", "P -2.97 1.50 -1.12", "P 0.10 -2.95 -1.24", "P -4.70 -0.87 0.76", "P 5.00 -0.57 0.75", "P -3.14 -3.12 -1.31", "P -1.24 2.85 -0.99", "P -1.32 3.78 1.04", "P 3.40 -3.69 0.92", "P 0.13 -3.68 0.87", "P 3.62 1.80 -1.47"]}], "lowest_neutral_shapes_of_the_search": [{"method": "r²SCAN+rVV10, roughly, in the small cell", "above_the_lowest_eV": 0.0, "net_spin_μB": 1, "structure": "One P lies 0.40 Å inwards and 0.81 Å sideways from a site of P, with 3 P at 2.23, 2.28 and 2.37 Å. One N lies 0.67 Å inwards and 0.31 Å sideways from a site of P, with 2 P at 1.63 Å. Around a taken site of P, P–P has closed from 3.51 to 3.00 Å. A site of P is empty. The sheet bends by 0.2 Å across the cell."}, {"method": "r²SCAN+rVV10, roughly, in the small cell", "above_the_lowest_eV": 0.5, "net_spin_μB": 1, "structure": "One P lies 1.00 Å inwards and 0.50 Å sideways from a site of P, with 1 N at 1.58 Å and 2 P at 2.20 Å. One P lies 0.36 Å inwards and 0.87 Å sideways from a site of P, with 3 P at 2.23, 2.27 and 2.38 Å. One N lies 0.77 Å inwards and 0.39 Å sideways from a site of P, with 2 P at 1.58 and 1.67 Å. A site of P is empty. The sheet bends by 0.1 Å across the cell."}, {"method": "r²SCAN+rVV10, roughly, in the small cell", "above_the_lowest_eV": 1.43, "net_spin_μB": 1, "structure": "One P lies 0.38 Å inwards and 0.86 Å sideways from a site of P, with 3 P at 2.23, 2.28 and 2.34 Å. One N lies 1.22 Å inwards and 0.66 Å sideways from a site of P, with 2 P at 1.67 and 1.71 Å. From it, that site's other neighbours are 1 P at 3.17 Å. A site of P is empty. The sheet bends by 0.2 Å across the cell."}], "run_times": ["r²SCAN+rVV10 single point in our DFT code (48 atoms): 12 s on 4 vCPUs (AMD EPYC).", "r²SCAN+rVV10 rough relaxations of the search, up to eight in turn, in our DFT code, 15 runs (47 atoms): 90 to 933 s each on 4 vCPUs (AMD EPYC 9755).", "relaxations with a learned potential, and not DFT (47 atoms): 6 s on one shared H100.", "r²SCAN+rVV10 single point in our DFT code, 4 runs (143 to 144 atoms): 41 to 212 s each on 16 vCPUs (AMD EPYC, AMD EPYC 9755).", "r²SCAN+rVV10 relaxation in our DFT code, 6 runs (143 atoms): 247 to 810 s each on 16 vCPUs (AMD EPYC 9755, Intel Xeon 6975P-C).", "HSE06 single point in our DFT code (144 atoms): 12 s on one H200.", "HSE06 relaxation in our DFT code, 3 runs (143 atoms): 16 to 35 s each on one H100.", "HSE06 search for a lower electronic state in our DFT code, 3 runs (143 atoms): 39 to 118 s each on one H100.", "screened hybrid single point in our DFT code (144 atoms): 36 s on one H200.", "screened hybrid single point with a search for a lower electronic state in our DFT code, 3 runs (143 atoms): 54 to 123 s each on one H100.", "rev-vdW-DF2 single point in our DFT code (144 atoms): 42 s on 16 vCPUs (AMD EPYC).", "rev-vdW-DF2 relaxation with a search for a lower electronic state in our DFT code, 3 runs (143 atoms): 245 to 570 s each on 16 vCPUs (AMD EPYC 9755).", "r²SCAN+rVV10 search for a lower electronic state in our DFT code, 2 runs (143 atoms): 292 to 488 s each on 16 vCPUs (AMD EPYC 9755, Intel Xeon 6975P-C).", "r²SCAN+rVV10 spin–orbit single point in our DFT code (144 atoms): 17 s on one H200.", "r²SCAN+rVV10 spin–orbit single point with a search for a lower electronic state in our DFT code, 2 runs (143 atoms): 15 to 32 s each on one H100."]}